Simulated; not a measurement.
{"formula": "CoNiSb", "space_group": "P4/nmm", "property": "Mössbauer parameters", "of": {"nucleus": "121Sb"}, "method": {"name": "r²SCAN", "program": "dft", "known_error": "In our tests its isomer shifts missed 16 measured ones by 0.5 mm/s on average, and its quadrupole couplings missed 83 measured ones of various elements, three of them Sb's, by 10% in the median."}, "notes": ["The parameters are for atoms at rest. Velocities are for the γ ray of 37.13 keV. The coupling is eQVzz, for the ground level's tabulated quadrupole moment Q of −543 mb (Stone, IAEA, INDC(NDS)-0833, 2021).", "The hyperfine field rests on the calculated magnetic order, leaves out its orbital and dipolar parts, and isn't given as a value. At Sb in Pd₂MnSb it was 15% too large (Phys. Rev. C 13, OSTI 7362589).", "The isomer shift is against InSb, from the density at the nucleus by a straight line that is fitted to the measured shifts of 16 sites. In our tests that line put InSb itself at +0.47 mm/s, and not at zero. How well it ranks similar crystals hasn't been tested.", "Spin–orbit coupling is left out, which can move the gradients at and beside Sb. In our tests it moved some heavy elements' by next to nothing, and Bi's in Bi₂Se₃ by over half.", "The gradients are those of the magnetic state, whose order, uneven filling of the orbitals or slight distortion can give a site a gradient or an asymmetry that the structure's symmetry forbids.", "The remaining notes are on the crystal's structure and ground state.", "r²SCAN puts the magnetic metals Cr, Fe and Co too low in energy beside many of their compounds, so one that has been made can seem unstable, most of all where that element is among its competing phases.", "A non-collinear magnetic order, of which none was calculated, may be lower.", "r²SCAN can give a metal moments that are too large, or that the real one lacks, and can choose the wrong order."], "caution": "The crystal's structure or ground state is in some doubt; see the notes after the results.", "structure": {"origin_choice": 2, "cell": {"a": 3.968, "c": 5.825}, "sites": [["Ni", "2a", 0.75, 0.25, 0], ["Co", "2c", 0.25, 0.25, 0.2574], ["Sb", "2c", 0.25, 0.25, 0.7099]], "relaxed_in": "r²SCAN", "starting_structure": "a guess, made by putting other elements into a known structure and scaling its cell"}, "values": {"sites": {"Sb": {"isomer_shift_mm_per_s": 1.28, "quadrupole_coupling_mm_per_s": 3.5, "Vzz_1e21_V_per_m2": -7.97, "asymmetry": 0.42, "Vzz_axis": "along c (towards a neighbouring Co)", "contact_hyperfine_field_T": null}}}, "ground_state": {"method": "r²SCAN", "program": "dft", "energy_above_hull_meV_per_atom": 220, "magnetic_order": "antiferromagnetic"}, "notes_on_the_results": {"notes": ["At Sb the calculation gives a contact hyperfine field of size 5.3 T.", "By Löwdin's projections, Sb's valence shell holds 1.69 s and 3.75 p electrons, of which the p orbital along the axis of Vzz holds 1.29 electrons, and the two across it 1.23 each on average. These counts move charge from anions to cations, so they compare only between sites with like neighbours, and to about 0.03 electron. In our tests an imbalance of under 0.2 electron followed the gradient poorly. In a few test crystals an s electron was worth about −19 mm/s of shift, and a p electron +1.", "The remaining notes are on the crystal's structure and ground state.", "The crystal's relaxation moved far from the starting structure.", "Another structure of this formula, one built by analogy with a form of MnCoSb, in space group Fm-3m, lies 30 meV per atom below the crystal.", "In its magnetic order, a distortion strains the crystal by up to 1.3%, which is averaged out in the structure that is given."]}, "run_times": {"this_property": ["r²SCAN single point with electric field gradients, 2 runs (12 atoms, spin-polarised): 56 s (600 k-points) and 95 s (1,024 k-points) on 16 vCPUs (AMD EPYC).", "r²SCAN single point (12 atoms, 512 k-points, spin-polarised): 48 s on 16 vCPUs (AMD EPYC).", "Together these used 53 vCPU-minutes."]}}